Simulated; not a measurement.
{"material": "amorphous HfO₂", "defect": "Bi in place of Hf", "method": "These results are calculated by density functional theory, in the hybrid HSE06 unless a key names another functional. The film is modelled by 6 periodic cells, with no surface, which were chosen from 12 for a low energy and a wide gap. First the learned potential PET-MAD-S 1.6 quenched them from the melt at about 70 K/ps, with springs to keep hot anions from pairing. r²SCAN then aged each by keeping whichever of over 100 local disturbances lowered it, and r²SCAN+rVV10 relaxed it to zero stress. Plain r²SCAN then relaxed its atoms once more. Each site is a random Hf atom of a cell. The film only relaxes about the defect, and isn't melted or annealed with it, so an impurity that was there during growth may be bonded otherwise. Our plane-wave PAW DFT code relaxed each charge at fixed volume and spin, first in r²SCAN (500 eV) from distorted starts and from the neighbouring charges' structures, and then in HSE06 (450 eV) from the best of those, at Γ. Spin–orbit coupling and zero-point motion are left out. Charged cells have Kumagai and Oba's correction, and vertical levels that of Gake et al., both in our own code, with the film's dielectric constants from perturbation theory in r²SCAN, at Γ in one to three of its cells.", "known_error": "In our tests, mostly on vacancies, H and main-group guests in oxides and nitrides, a site's thermodynamic level in HSE06 moved by 0.05 eV in VASP at the same structures (root mean square), by 0.2 in a cell four times as large, and by 0.2 with 60% more starts, which moved a mean of six sites by 0.1. Most hardly moved, and a few by 1 eV or more. Those starts moved HSE06's vertical levels by 0.4 eV, and formation energies in both HSE06 and r²SCAN by 0.2, apart from two sites in Si₃N₄. Where we compared them, HSE06's gaps of such cells lay from about 1.5 eV under measured ones (SiO₂ and AlN) to about 1 over (Nb₂O₅), so whether a level near an edge is in a real film's gap isn't settled.", "check_against_measurements": "In HSE06, eleven vertical levels in amorphous oxides were 0.9 eV from measured absorption, photoemission and detrapping energies (root mean square), which misses our bar of 0.6, though an absorption also has the attraction that these leave out. The error in a change was 1.2 eV, against 2.1 for predicting none. HSE06's thermodynamic levels in two silicate glasses failed against redox potentials in melts: under 80% of pairs were in order, and changes were worse than predicting none. A melt compensates each charge and these cells don't, and the errors follow the defect's charge, by about 1 eV for each unit.", "definitions": "A level is the Fermi level at which two relaxed charges are equal in energy, whatever barrier lies between them. A vertical level keeps the atoms of its first charge, and has no attraction between electron and hole. Each method's edges are its own highest filled and lowest empty levels of the same cell with nothing added. They can be tail states, and they and the film's own traps can lie on the miscoordinated atoms that a fast quench leaves. U is the level at which a charge gains an electron less that at which it loses one. It is given only at sites where every carrier is on or beside the defect, and the spin on the Bi changes in both steps with no bond between anions made or broken, so its mean needn't be the difference of the mean levels. A carrier counts as spread if under about half of it lies in a sphere of 15 atoms' volume. So small a cell can't hold a shallow, hydrogen-like state. A state with no unpaired electron is spin-restricted. Each method has its own state of each charge, which is the lowest that it found, except that one with a spread carrier has to be 0.7 eV lower to count, and one with a carrier trapped elsewhere 0.5 eV. Charges that weren't tried can be lower, as the film itself can trap further carriers. A bond is any contact within 0.45 Å of the covalent radii's sum that no third atom bridges at over 80°. Formation energies have the Fermi level at the method's own valence edge, and exchange atoms with rhombohedral Bi and hcp Hf. They leave out what the glass itself gained, where undoing the defect shows a gain. If the Bi held all the change, its formal valence would be the charge plus 4. An atom's spin or share is that in its Voronoi cell.", "charges_tried": ["+1", "0", "−1", "−2"], "site": "3 of 6", "place_angstrom": [6.44, 10.15, 6.79], "bonds_of_the_Hf_that_was_there_in_r2scan": "O at 1.95, O at 2.02, O at 2.03, O at 2.06, O at 2.22, O at 2.26 Å", "the_host_cells_atoms_by_number_of_bonds_in_r2scan": {"Hf": {"5": 1, "6": 13, "7": 21, "8": 1}, "O": {"2": 1, "3": 49, "4": 21, "5": 1}}, "structure_before_relaxing_made_from_the_r2scan_host": {"lattice_angstrom": [[10.938, -0.028, -0.03], [-0.025, 11.198, -0.152], [-0.032, -0.155, 10.97]], "positions_angstrom": {"Hf1": [6.68, 6.66, 3.52], "Hf2": [5.98, 1.16, 1.39], "Hf3": [10.53, 9.28, 6.73], "Hf4": [8.79, 0.35, 9.76], "Hf5": [5.12, 8.15, 1.07], "Hf6": [5.06, 5.29, 9.14], "Hf7": [2.03, 9.23, 1.51], "Hf8": [10.78, 1.2, 7.3], "Hf9": [0.88, 11.02, 4.26], "Hf10": [2.1, 4.07, 8.31], "Hf11": [7.64, 8.37, 9.2], "Hf12": [2.28, 2.23, 1.56], "Hf13": [10.41, 8.07, 0.11], "Hf14": [1.04, 5.84, 5.53], "Hf15": [5.57, 2.1, 8.78], "Hf16": [10.15, 6.3, 8.27], "Hf17": [4.31, 5.18, 5.21], "Hf18": [4.87, 4.41, 1.29], "Hf19": [6.79, 6.37, 6.71], "Hf20": [10.22, 4.42, 2.96], "Hf21": [9.7, 7.99, 3.35], "Hf22": [2.2, 5.89, 10.92], "Hf23": [1.15, -0.02, 10.28], "Hf24": [4.48, 10.11, 9.85], "Hf25": [7.17, 3.62, 3.73], "Hf26": [3.73, 8.35, 4.34], "Hf27": [1.99, 2.65, 5.27], "Hf28": [8.8, 1.16, 4.87], "Hf29": [8.14, 5.59, 0.51], "Hf30": [3.17, 10.43, 6.83], "Hf31": [6.45, 10.24, 3.34], "Hf32": [9.12, 10.87, 1.59], "Hf33": [5.0, 1.33, 5.14], "Hf34": [8.44, 3.49, 8.12], "Hf35": [10.64, 3.07, 10.77], "O36": [4.13, 3.11, 4.81], "O37": [10.12, 0.3, 3.44], "O38": [2.72, 10.81, 8.86], "O39": [5.93, 8.7, 10.24], "O40": [3.45, 8.84, 10.97], "O41": [2.77, 8.72, 6.07], "O42": [6.44, 3.84, 8.11], "O43": [6.55, 6.6, 8.76], "O44": [6.88, 2.2, 5.1], "O45": [9.47, 10.98, 6.2], "O46": [2.85, 4.48, 1.15], "O47": [9.28, 4.02, 1.08], "O48": [10.67, 6.25, 3.95], "O49": [9.57, 6.83, 1.56], "O50": [7.49, 10.39, 8.51], "O51": [5.23, 0.78, 10.31], "O52": [7.72, 0.53, 11.42], "O53": [2.3, 9.81, 3.5], "O54": [0.19, 7.32, 6.65], "O55": [2.79, 6.46, 4.64], "O56": [10.61, 10.83, 8.56], "O57": [3.47, 7.97, 2.3], "O58": [5.57, 10.28, 1.34], "O59": [8.95, 9.64, -0.3], "O60": [5.37, 0.91, 7.2], "O61": [8.14, 7.46, 4.57], "O62": [7.1, 8.33, 7.02], "O63": [10.7, 9.17, 4.68], "O64": [1.09, 4.36, 10.06], "O65": [9.1, 3.02, 3.86], "O66": [0.47, 6.8, 9.77], "O67": [8.19, 9.33, 2.62], "O68": [4.89, 10.07, 5.2], "O69": [5.29, 7.09, 5.11], "O70": [1.27, 7.32, 1.15], "O71": [0.41, 4.92, 7.39], "O72": [1.51, 1.97, 10.61], "O73": [8.54, 5.43, 7.22], "O74": [4.37, 6.29, 0.14], "O75": [7.69, 0.67, 2.88], "O76": [10.01, 2.09, 9.04], "O77": [4.01, 3.38, 8.98], "O78": [9.32, 4.5, 9.63], "O79": [0.77, 4.07, 4.46], "O80": [5.13, 5.16, 3.13], "O81": [9.46, 8.28, 8.15], "O82": [4.26, 2.41, 1.27], "O83": [7.54, 1.86, 9.11], "O84": [6.68, 6.8, 1.4], "O85": [0.9, 9.48, -0.3], "O86": [7.26, 10.9, 5.1], "O87": [6.61, 5.03, 5.09], "O88": [9.15, 2.34, 6.62], "O89": [2.61, 4.49, 6.27], "O90": [5.66, 8.41, 3.12], "O91": [1.95, 1.58, 3.46], "O92": [3.05, 0.81, 5.67], "O93": [2.23, 11.33, 0.97], "O94": [5.2, 0.71, 3.31], "O95": [0.23, 1.56, 5.35], "O96": [3.02, 5.78, 8.99], "O97": [1.09, 10.68, 6.47], "O98": [4.92, 5.58, 7.08], "O99": [10.31, 0.84, 0.31], "O100": [0.56, 3.38, 1.78], "O101": [10.72, 9.29, 1.93], "O102": [6.3, 4.62, -0.23], "O103": [8.11, 5.24, 2.87], "O104": [4.79, 9.66, 7.92], "O105": [6.48, 3.09, 1.97], "O106": [8.74, 6.89, 10.13], "O107": [1.59, 2.31, 7.4], "Bi108": [6.44, 10.15, 6.79]}}, "gap_in_hse06_ev": 5.76, "gap_in_r2scan_ev": 4.62, "levels": [{"charges": "+1/0", "above_valence_edge_in_hse06_ev": 1.6, "below_conduction_edge_in_hse06_ev": 4.15, "above_valence_edge_in_r2scan_ev": 0.72}, {"charges": "0/−1", "above_valence_edge_in_hse06_ev": 1.34, "below_conduction_edge_in_hse06_ev": 4.42, "above_valence_edge_in_r2scan_ev": 0.65}, {"charges": "−1/−2", "above_valence_edge_in_hse06_ev": 4.71, "below_conduction_edge_in_hse06_ev": 1.05, "above_valence_edge_in_r2scan_ev": 3.88}, {"charges": "+1/−1", "above_valence_edge_in_hse06_ev": 1.47, "below_conduction_edge_in_hse06_ev": 4.29, "above_valence_edge_in_r2scan_ev": 0.68}], "vertical_levels": [{"from_charge": "+1", "to_charge": "0", "above_valence_edge_in_hse06_ev": 3.09, "below_conduction_edge_in_hse06_ev": 2.66}, {"from_charge": "0", "to_charge": "+1", "above_valence_edge_in_hse06_ev": 0.26, "below_conduction_edge_in_hse06_ev": 5.49}, {"from_charge": "0", "to_charge": "−1", "above_valence_edge_in_hse06_ev": 2.36, "below_conduction_edge_in_hse06_ev": 3.39}, {"from_charge": "−1", "to_charge": "0", "above_valence_edge_in_hse06_ev": 0.45, "below_conduction_edge_in_hse06_ev": 5.3}, {"from_charge": "−2", "to_charge": "−1", "above_valence_edge_in_hse06_ev": 2.88, "below_conduction_edge_in_hse06_ev": 2.88}], "u_by_charge_in_hse06_ev": {"0": -0.27, "−1": 3.37}, "states_in_hse06": [{"charge": "+1", "unpaired_electrons": 0, "lowest_of_the_charges_tried_at_fermi_levels": "below 1.47 eV", "formation_energy_in_r2scan_ev": 8.02, "correction_included_in_hse06_ev": 0.05, "bonds_of_the_added_Bi": "O at 1.99, O at 2.02, O at 2.05, O at 2.06, O at 2.15, O at 2.22 Å", "unpaired_electrons_tried_in_either_method": [0], "starts": {"HSE06": 1, "r²SCAN": 13}, "largest_force_ev_per_angstrom": 0.025}, {"charge": "0", "unpaired_electrons": 1, "carriers": "on or beside the defect", "formation_energy_in_r2scan_ev": 8.74, "bonds_of_the_added_Bi": "O at 2.04, O at 2.14, O at 2.15, O at 2.17, O at 2.32 Å", "atoms_with_most_spin": [{"atom": "O86", "spin": 0.27, "from_the_added_atom_angstrom": 2.2, "bonds": "Hf at 2.03, Hf at 2.13, Bi at 2.15 Å"}, {"atom": "Bi108", "spin": 0.22}, {"atom": "O50", "spin": 0.15, "from_the_added_atom_angstrom": 2.1, "bonds": "Hf at 2.01, Hf at 2.07, Bi at 2.14 Å"}], "unpaired_electrons_tried_in_either_method": [1], "starts": {"HSE06": 1, "r²SCAN": 12}, "largest_force_ev_per_angstrom": 0.041, "relaxed_positions_of_atoms_that_moved_over_0.15_angstrom": {"Hf30": [3.2, 10.61, 6.93], "Hf33": [4.86, 1.33, 5.02], "O41": [2.97, 8.91, 6.08], "O44": [6.84, 2.0, 5.09], "O45": [9.46, 11.02, 6.36], "O50": [7.53, 10.29, 8.65], "O60": [4.95, 1.04, 7.13], "O68": [5.06, 10.22, 4.99], "O83": [7.5, 1.71, 8.86], "O86": [7.64, 10.57, 4.87], "O92": [2.92, 0.74, 5.51], "O104": [4.86, 9.79, 7.94], "Bi108": [6.6, 10.23, 6.72]}}, {"charge": "−1", "unpaired_electrons": 0, "carriers": "on or beside the defect", "lowest_of_the_charges_tried_at_fermi_levels": "above 1.47 eV and below 4.71 eV", "formation_energy_in_r2scan_ev": 9.39, "correction_included_in_hse06_ev": 0.13, "bonds_of_the_added_Bi": "O at 2.10, O at 2.20, O at 2.25, O at 2.29, O at 2.47 Å", "unpaired_electrons_tried_in_either_method": [0, 2], "starts": {"HSE06": 1, "r²SCAN": 19}, "largest_force_ev_per_angstrom": 0.011, "relaxed_positions_of_atoms_that_moved_over_0.15_angstrom": {"Hf30": [3.21, 10.63, 6.97], "Hf33": [4.84, 1.29, 5.0], "O39": [5.89, 8.53, 10.22], "O41": [2.99, 8.93, 6.08], "O44": [6.82, 1.96, 5.1], "O45": [9.41, 11.01, 6.42], "O50": [7.49, 10.26, 8.81], "O52": [7.78, 0.67, 11.38], "O58": [5.61, 10.32, 1.16], "O60": [4.81, 1.11, 7.13], "O67": [8.22, 9.28, 2.46], "O68": [5.05, 10.24, 4.92], "O83": [7.49, 1.67, 8.78], "O86": [7.75, 10.52, 4.76], "O92": [2.88, 0.71, 5.48], "O94": [5.22, 0.75, 3.17], "O104": [4.85, 9.81, 7.96], "Bi108": [6.71, 10.35, 6.75]}}, {"charge": "−2", "unpaired_electrons": 1, "carriers": "on or beside the defect", "lowest_of_the_charges_tried_at_fermi_levels": "above 4.71 eV", "formation_energy_in_r2scan_ev": 13.27, "correction_included_in_hse06_ev": 0.35, "bonds_of_the_added_Bi": "O at 2.23, O at 2.29, O at 2.30, O at 2.43, O at 2.57 Å", "atoms_with_most_spin": [{"atom": "Bi108", "spin": 0.49}], "unpaired_electrons_tried_in_either_method": [1], "starts": {"HSE06": 1, "r²SCAN": 18}, "largest_force_ev_per_angstrom": 0.027, "relaxed_positions_of_atoms_that_moved_over_0.15_angstrom": {"Hf3": [10.24, 9.2, 7.03], "Hf9": [0.79, 10.74, 4.53], "Hf11": [7.77, 8.35, 9.3], "Hf12": [2.35, 2.39, 1.48], "Hf19": [7.02, 6.52, 6.56], "Hf30": [3.1, 10.64, 7.0], "Hf33": [4.84, 1.26, 5.05], "O38": [2.7, 10.89, 9.01], "O41": [2.96, 8.94, 6.07], "O43": [6.54, 6.78, 8.56], "O44": [6.83, 2.03, 5.12], "O50": [7.67, 10.21, 8.56], "O54": [0.09, 7.32, 6.76], "O55": [2.74, 6.56, 4.75], "O58": [5.51, 10.37, 1.2], "O59": [8.93, 9.62, -0.14], "O60": [4.78, 1.03, 7.16], "O62": [8.31, 8.08, 7.17], "O63": [10.57, 9.06, 4.84], "O66": [0.47, 6.58, 9.87], "O68": [4.95, 10.22, 4.78], "O79": [0.65, 4.1, 4.54], "O81": [9.99, 8.32, 8.86], "O82": [4.33, 2.53, 1.09], "O83": [7.48, 1.7, 8.84], "O84": [6.59, 6.66, 1.39], "O86": [7.56, 10.62, 4.8], "O91": [2.18, 2.0, 3.38], "O92": [2.85, 0.68, 5.49], "O94": [5.24, 0.88, 3.17], "O97": [1.0, 10.56, 6.64], "Bi108": [6.51, 9.83, 6.61]}}]}